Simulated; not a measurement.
{"title": "On fluorinated rutile SnO₂(110), with 9.3 F per nm², one Sn atom takes 2 acac in exchange for the surface's halide", "sort": "ligand exchange", "process": "A model of a step in thermal atomic layer etching. Materials and reagents are varied systematically, so this pair needn't be a known or workable etch.", "surface": "fluorinated rutile SnO₂(110), with 9.3 F per nm². The reacting atom is one of the top Sn atoms, chosen for its bonds to F. It starts with 5 O and 1 F as neighbours, of which 1 F is terminal.", "notation": "Each energy is that of its equation's right side less the left, so it's negative where energy is released. What isn't in square brackets is a gas. acac is acetylacetonate.", "series": [{"series": "On fluorides and fluorinated surfaces, a metal atom takes 2 acac in exchange for the surface's halide", "what_changes": "the surface", "here": "fluorinated rutile SnO₂(110), with 9.3 F per nm²"}, {"series": "On fluorinated rutile SnO₂(110), with 9.3 F per nm², one Sn atom takes 2 of an anionic ligand in exchange for the surface's halide", "what_changes": "the ligand", "here": "acac"}, {"series": "On fluorinated rutile SnO₂(110), with 9.3 F per nm², one Sn atom takes one acac after another", "what_changes": "their number", "here": 2}], "method": {"slab": "The slab was cut from the bulk crystal, with 4 trilayers, of which the lowest 2 are held. Some of the top layer's O were each exchanged for two F, at places that were sought with the learned potential PET-MAD and ranked in r²SCAN+rVV10. Its back has the same ending, which is held too. For this record DFT relaxed all but the 78 held atoms of the slab's 156 (Sn₄₈O₈₄F₂₄), in a periodic cell of 11.71 by 11.71 Å at 70° (1.29 nm²) that is 35 Å high.", "dft": "Plane-wave PAW DFT in our DFT code, with a cutoff of 570 eV (around which the plane waves fade out), the Γ point alone, Gaussian smearing of 0.02 eV and a dipole correction. Each gas is one molecule in a box, at the same cutoff. Structures were converged on r²SCAN+rVV10's own forces, to 0.03 eV/Å unless a doubt says otherwise, by our optimiser, in which a learned potential only chooses the next point. Each energy is then a single point with a search for lower electronic states, magnetic ones included. The values in HSE06-D3(BJ), rev-vdW-DF2, RPBE and ωB97M-V are such single points on r²SCAN+rVV10's structures, and not those methods' own minima or saddles. RPBE has no dispersion term, so can put a state that dispersion binds, as it does a large adsorbed molecule, far too high.", "search": "Each changed surface was searched with the potential PET-MAD-S 1.6, learned from r²SCAN without spin, with D3(BJ) added, in 144 to 768 relaxations from random starts, short hot dynamics, ligands placed anew and hops of anions. Only forms in which every ligand is whole and bonded to the reacting atom, and no other metal atom has moved by over 1.6 Å, were counted. Those counts include a deeper search, from new starts and with more moves of anions, for the surface with 2 acac on its Sn atom and 2 F fewer and the surface without its Sn atom and 4 F. The vacancy was also searched without the limit on moves, which gained 0.1 eV at most. More starts were then made from these states' forms and their relatives' (with other ligands, or more or fewer, on this slab or a like one), and most were first relaxed and ranked with a second learned potential. Such a start led DFT to the given form of [the surface with 2 acac on its Sn atom and 2 F fewer]. This record's counts and times leave out that ranking, and the starts that weren't kept. Molecules' shapes and spins were searched with the learned potential OrbMol-v2. DFT relaxed the lowest one or few of each, and its own lowest is given. A lower form may exist."}, "known_errors": ["This sort missed our check against the temperatures at which chlorosilanes and TiCl₄ begin to etch fluoride powders, which tests only an order. Over 17 cases, the energy of an atom's whole removal from one flat face in r²SCAN+rVV10 put 28 of 38 like pairs (74%) in the measured order, where the mark was 75% and chance gives 50%. Those cases rest on seven slabs, and no other ligand or sort of surface was tested.", "A search with twice the effort and another seed led DFT to a form of one of the changed surfaces over 0.1 eV lower in 11 of 46 repeated cases (by up to 1.33 eV). Those repeats were made without any deeper search. On halides, slabs with 1.5 to 2.1 times the atoms changed 12 cases' energies by 0.076 eV on average (2.1% of their mean size), and by at most 0.22. VASP, on the same structures and where it found the same total moments, changed 26 cases' energies by 0.035 eV on average (1.3% of their mean size), and by at most 0.18. A finer k-mesh changed 24 cases' energies by 0.007 eV on average (0.2% of their mean size), and by at most 0.08.", "With two or more ligands on the atom, one search alone can miss a far lower form. ", "Molecules and crystals passed our check of the changes between like cases, against measured or tabulated enthalpies, which include the vibrations that these energies lack. r²SCAN+rVV10's mean errors, with their shares of the enthalpies' mean size, were 0.17 eV (5%) for 19 sublimations of halides, 0.10 eV (9%) for 13 gaseous dimers and adducts, 0.31 eV (33%) for 9 gas reactions that each exchange two to four F for Cl (half of it from InF₃ alone) and 0.33 eV (35%) for 4 reactions that form gaseous acetylacetonates. In the first two groups its values mostly lie above the enthalpies. On r²SCAN+rVV10's structures the four shares were 4, 8, 50 and 52% in HSE06-D3(BJ); 11, 10, 39 and 46% in rev-vdW-DF2; 43, 42, 41 and 53% in RPBE; 4, 5, 35 and 24% in ωB97M-V.", "Energies are electronic ones, extrapolated to no smearing, with no zero-point, thermal or entropy terms and no spin–orbit coupling. They hold for this slab and coverage, and the slab's size wasn't varied for this case.", "These are differences between minima. No barrier was calculated, nor any decomposition of the ligands, and each gas is the one written molecule, though some would condense or form larger ones."], "doubts": ["Binding on this face changes with the number of layers. On the bare slab, split water is bound about 0.1 eV (6%) more weakly than with five or six.", "Some of these results are doubtful; see the notes after them."], "values": [{"quantity": "energy to take up the last ligand from its acid", "definition": "[the surface with 1 acac on its Sn atom and 1 F fewer] + Hacac → [the surface with 2 acac on its Sn atom and 2 F fewer] + HF", "eV": {"r²SCAN+rVV10": 0.33, "HSE06-D3(BJ)": 0.23, "rev-vdW-DF2": 0.21, "RPBE": 0.59}, "agreement": "The 3 methods with dispersion agree on the sign, and span 0.12 eV, or 36% of r²SCAN+rVV10's value. RPBE, without dispersion, has the same sign as r²SCAN+rVV10."}, {"quantity": "energy for the atom to leave with its ligands", "definition": "[the surface with 2 acac on its Sn atom and 2 F fewer] → [the surface without its Sn atom and 4 F] + SnF₂(acac)₂", "eV": {"r²SCAN+rVV10": 4.54, "HSE06-D3(BJ)": 4.53, "rev-vdW-DF2": 3.56, "RPBE": 0.65, "ωB97M-V": 4.76}, "agreement": "The 4 methods with dispersion agree on the sign, and span 1.20 eV, or 26% of r²SCAN+rVV10's value. RPBE, without dispersion, has the same sign as r²SCAN+rVV10."}, {"quantity": "energy for the atom to leave as its plain halide", "definition": "[the starting surface] → [the surface without its Sn atom and 4 F] + SnF₄", "eV": {"r²SCAN+rVV10": 5.96, "HSE06-D3(BJ)": 5.73, "rev-vdW-DF2": 4.69, "RPBE": 2.67, "ωB97M-V": 5.98}, "agreement": "The 4 methods with dispersion agree on the sign, and span 1.29 eV, or 22% of r²SCAN+rVV10's value. RPBE, without dispersion, has the same sign as r²SCAN+rVV10."}, {"quantity": "energy of the whole removal from this site", "definition": "[the starting surface] + 2 Hacac → [the surface without its Sn atom and 4 F] + SnF₂(acac)₂ + 2 HF", "eV": {"r²SCAN+rVV10": 4.91, "HSE06-D3(BJ)": 4.81, "rev-vdW-DF2": 3.93, "RPBE": 2.42, "ωB97M-V": 4.92}, "agreement": "The 4 methods with dispersion agree on the sign, and span 0.99 eV, or 20% of r²SCAN+rVV10's value. RPBE, without dispersion, has the same sign as r²SCAN+rVV10."}, {"quantity": "energy to take up the last ligand from another reagent", "definition": "[the surface with 1 acac on its Sn atom and 1 F fewer] + Sn(acac)₂ → [the surface with 2 acac on its Sn atom and 2 F fewer] + SnF(acac)", "eV": {"r²SCAN+rVV10": 0.1, "HSE06-D3(BJ)": 0.0, "rev-vdW-DF2": -0.05, "RPBE": 0.02}, "agreement": "The 3 methods with dispersion disagree on the sign, and span 0.15 eV."}, {"quantity": "energy of the whole removal from this site by that reagent", "definition": "[the starting surface] + 2 Sn(acac)₂ → [the surface without its Sn atom and 4 F] + SnF₂(acac)₂ + 2 SnF(acac)", "eV": {"r²SCAN+rVV10": 4.45, "HSE06-D3(BJ)": 4.35, "rev-vdW-DF2": 3.41, "RPBE": 1.29, "ωB97M-V": 4.62}, "agreement": "The 4 methods with dispersion agree on the sign, and span 1.21 eV, or 27% of r²SCAN+rVV10's value. RPBE, without dispersion, has the same sign as r²SCAN+rVV10."}], "notes": ["In the search for the surface with 2 acac on its Sn atom and 2 F fewer, the learned potential met a form 0.18 eV below the given one, in which a ligand broke up or bonded to another atom than a metal's, and which DFT didn't calculate. That form was passed over, so the state may be metastable.", "With 2 acac, 2 of the surface's own O have changed site. That state's energy includes this, on which the methods can differ much.", "With 2 acac, the Sn atom has moved 2.1 Å from its site, and is already partly removed."], "states": {"about": "All of these are r²SCAN+rVV10's, unless a key names another method. An atom's number is its place in the cell, and a bonded neighbour is any atom within about 1.3 times the sum of the covalent radii. A slab's gap and edges are those of the whole thin slab at its k-points, surface states and underside included, so they aren't the material's own. Where a molecule has no bound empty level, its LUMO is a state of its box. The dipole is the whole cell's, and is positive where its positive end is on top. Numbers differ from state to state. Positions are those of the reacting atom, its ligands and their bonded neighbours, or of the atoms around a vacancy, with the vacuum along +z.", "each": [{"state": "the starting surface", "formula": "Sn₄₈O₈₄F₂₄", "bonded_neighbours_Å": {"Sn139": "F151 1.90, O109 2.09, O123 2.09, O131 2.09, O127 2.09, O121 2.09"}, "bonds_that_tie_it_to_the_surface_Å": {"Sn139": [2.09, 2.09, 2.09, 2.09, 2.09]}, "bader_charges_e": {"Sn139": 2.65}, "gap_eV": {"r²SCAN+rVV10": 2.17, "HSE06-D3(BJ)": 3.29}, "band_edges_from_the_vacuum_eV": {"r²SCAN+rVV10": {"highest_filled": -9.93, "lowest_empty": -7.76}, "HSE06-D3(BJ)": {"highest_filled": -10.93, "lowest_empty": -7.64}}, "dipole_e_Å": -0.01, "positions_Å": "O109 7.16 0.92 16.07; O121 9.24 0.74 18.04; O123 6.62 -1.09 18.04; O127 5.08 1.10 18.04; O131 7.70 2.94 18.04; Sn139 7.16 0.92 18.15; F151 7.16 0.92 20.05"}, {"state": "the surface with 1 acac on its Sn atom and 1 F fewer", "formula": "Sn₄₈C₅H₇O₈₆F₂₃", "other_starts_relaxed_by_dft_lie_higher_by_eV": [0.0, 0.14, 0.38], "bonded_neighbours_Å": {"Sn139": "O156 2.02, O127 2.06, O131 2.08, O109 2.08, O123 2.09, O121 2.09"}, "bonds_that_tie_it_to_the_surface_Å": {"Sn139": [2.06, 2.08, 2.08, 2.09, 2.09]}, "ligands'_bonds_to_metal_atoms_Å": ["acac: O156–Sn139 2.02, O162–Sn134 2.10"], "rise_from_its_starting_place_Å": -0.02, "bader_charges_e": {"Sn139": 2.64, "O156": -1.26, "O162": -1.22, "sum over the ligands": -0.51}, "gap_eV": {"r²SCAN+rVV10": 0.73, "HSE06-D3(BJ)": 1.33}, "dipole_e_Å": 1.16}, {"state": "the surface with 2 acac on its Sn atom and 2 F fewer", "formula": "Sn₄₈C₁₀H₁₄O₈₈F₂₂", "other_starts_relaxed_by_dft_lie_higher_by_eV": [0.65], "bonded_neighbours_Å": {"Sn139": "O161 1.98, O121 2.06, O175 2.07, O169 2.08, O131 2.12, O127 2.13"}, "bonds_that_tie_it_to_the_surface_Å": {"Sn139": [2.06, 2.12, 2.13]}, "ligands'_bonds_to_metal_atoms_Å": ["acac: O155–Sn144 2.05, O161–Sn139 1.98", "acac: O169–Sn139 2.08, O175–Sn139 2.07"], "rise_from_its_starting_place_Å": 1.64, "bader_charges_e": {"Sn139": 2.63, "O155": -1.27, "O161": -1.24, "O169": -1.23, "O175": -1.22, "sum over the ligands": -1.13}, "gap_eV": {"r²SCAN+rVV10": 1.5, "HSE06-D3(BJ)": 2.17}, "band_edges_from_the_vacuum_eV": {"r²SCAN+rVV10": {"highest_filled": -6.28, "lowest_empty": -4.78}, "HSE06-D3(BJ)": {"highest_filled": -6.76, "lowest_empty": -4.6}}, "dipole_e_Å": 2.13, "positions_Å": "O121 5.27 3.65 19.25; O127 5.09 1.14 18.41; O131 7.69 2.96 18.35; Sn139 6.44 2.04 19.79; Sn144 9.71 2.77 18.12; O155 9.58 2.32 20.11; C156 10.07 1.64 21.08; C157 11.39 2.04 21.63; C158 9.35 0.60 21.68; C159 8.15 0.04 21.23; C160 7.54 -1.12 21.93; O161 7.53 0.43 20.16; H162 11.82 1.26 22.25; H163 11.26 2.95 22.22; H164 12.06 2.32 20.82; H165 9.80 0.13 22.54; H166 6.46 -0.97 22.00; H167 7.99 -1.29 22.91; H168 7.71 -2.00 21.31; O169 7.27 3.34 21.19; C170 6.53 4.08 21.95; C171 7.10 5.40 22.32; C172 5.26 3.71 22.41; C173 4.60 2.53 22.07; C174 3.24 2.25 22.59; O175 5.07 1.62 21.28; H176 8.19 5.37 22.28; H177 6.76 5.73 23.30; H178 6.75 6.14 21.59; H179 4.73 4.41 23.03; H180 3.00 2.85 23.47; H181 3.14 1.19 22.81; H182 2.53 2.49 21.80"}, {"state": "Hacac", "formula": "C₅H₈O₂", "bonded_neighbours_Å": {"H1": "O8 1.03"}, "bader_charges_e": {"H1": 0.65, "O8": -1.2}}, {"state": "HF", "formula": "HF", "bonded_neighbours_Å": {"H1": "F2 0.92"}, "bader_charges_e": {"H1": 0.72, "F2": -0.72}}, {"state": "the surface without its Sn atom and 4 F", "formula": "Sn₄₇O₈₄F₂₀", "other_starts_relaxed_by_dft_lie_higher_by_eV": [0.21, 0.46], "bonded_neighbours_Å": {"O109": "Sn85 1.97, Sn90 1.98", "O121": "Sn135 1.94, Sn143 1.95", "O131": "Sn136 1.94, Sn143 1.95", "O123": "Sn139 1.95, Sn133 1.95", "O127": "Sn139 1.95, Sn134 1.95", "Sn139": "O123 1.95, O127 1.95, O110 2.01, O126 2.16, O129 2.16", "Sn143": "O131 1.95, O121 1.95, O111 2.01, O122 2.11, O132 2.11", "Sn133": "O123 1.95, O128 2.04, O117 2.05, O115 2.06, F144 2.09, F149 2.15"}, "gap_eV": {"r²SCAN+rVV10": 1.68, "HSE06-D3(BJ)": 2.74}, "dipole_e_Å": 1.01, "positions_Å": "O109 7.17 0.92 16.01; O121 9.44 0.78 18.42; O123 6.51 -1.29 18.44; O127 4.86 1.07 18.44; O131 7.81 3.11 18.42; Sn133 7.75 -2.73 18.02; Sn139 4.66 -0.83 18.03; Sn143 9.67 2.67 18.02"}, {"state": "SnF₂(acac)₂", "formula": "SnC₁₀H₁₄O₄F₂", "bonded_neighbours_Å": {"Sn1": "F2 1.93, F3 1.93, O10 2.07, O18 2.07, O24 2.07, O4 2.07"}, "bader_charges_e": {"Sn1": 2.72, "F2": -0.74, "F3": -0.74, "O4": -1.23, "O10": -1.23, "O18": -1.23, "O24": -1.23}, "homo_lumo_gap_eV": {"r²SCAN+rVV10": 3.77, "HSE06-D3(BJ)": 4.6}, "positions_Å": "Sn1 9.02 11.02 9.99; F2 10.26 11.49 8.59; F3 7.77 10.56 11.40; O4 7.94 12.75 9.61; C5 8.07 13.86 10.24; C6 7.11 14.92 9.80; C7 9.01 14.13 11.24; C8 9.98 13.26 11.74; C9 10.92 13.73 12.81; O10 10.17 12.05 11.37; H11 7.27 15.86 10.33; H12 6.10 14.57 9.98; H13 7.22 15.08 8.73; H14 8.99 15.13 11.66; H15 10.81 13.09 13.68; H16 10.74 14.77 13.09; H17 11.94 13.62 12.45; O18 7.86 9.99 8.62; C19 8.01 8.77 8.30; C20 7.04 8.28 7.26; C21 8.96 7.89 8.82; C22 9.92 8.17 9.79; C23 10.87 7.10 10.24; O24 10.10 9.30 10.38; H25 6.03 8.44 7.63; H26 7.16 8.89 6.36; H27 7.18 7.23 7.02; H28 8.95 6.88 8.44; H29 10.70 6.16 9.73; H30 11.89 7.44 10.07; H31 10.76 6.96 11.32"}, {"state": "SnF₄", "formula": "SnF₄", "bonded_neighbours_Å": {"Sn1": "F5 1.88, F4 1.88, F2 1.88, F3 1.88"}, "bader_charges_e": {"Sn1": 2.72, "F5": -0.68}}, {"state": "Sn(acac)₂", "formula": "SnC₁₀H₁₄O₄", "bonded_neighbours_Å": {"Sn1": "O8 2.15, O22 2.15, O2 2.26, O16 2.26"}, "bader_charges_e": {"Sn1": 1.45, "O22": -1.25}}, {"state": "SnF(acac)", "formula": "SnC₅H₇O₂F", "bonded_neighbours_Å": {"Sn1": "F2 1.96, O9 2.13, O3 2.13"}, "bader_charges_e": {"Sn1": 1.44, "F2": -0.76, "O9": -1.25}}]}, "notes_on_the_results": {"doubts": ["In the surface with 2 acac on its Sn atom and 2 F fewer the ligands come within 2.4 Å of their periodic images, so its energy is that of a crowded layer."]}, "run_times": ["r²SCAN+rVV10 relaxation in our DFT code, with the learned potential PET-MAD choosing the steps, 16 runs (151 to 182 atoms): 72 to 1,264 s each on 16 vCPUs (AMD EPYC, AMD EPYC 9755, Intel Xeon).", "r²SCAN+rVV10 single point in our DFT code, with a search for lower electronic states, 16 runs (151 to 182 atoms): 98 to 888 s each on 16 vCPUs (AMD EPYC, AMD EPYC 9755, Intel Xeon).", "search for low forms with the learned potential PET-MAD and D3(BJ), 7 runs (151 to 182 atoms): 1,697 to 5,797 s each on 16 vCPUs (AMD EPYC, Intel Xeon).", "search for low forms with the learned potential PET-MAD and D3(BJ) (156 atoms): 2,001 s on 32 vCPUs (Intel Xeon).", "rev-vdW-DF2 single point in our DFT code, with a search for lower electronic states, 5 runs (151 to 182 atoms): 67 to 238 s each on 16 vCPUs (AMD EPYC, AMD EPYC 9755, Intel Xeon).", "RPBE single point in our DFT code, with a search for lower electronic states, 5 runs (151 to 182 atoms): 55 to 133 s each on 16 vCPUs (AMD EPYC, AMD EPYC 9755, Intel Xeon).", "HSE06-D3(BJ) single point in our DFT code, with a search for lower electronic states, 2 runs (156 to 169 atoms): 15 to 27 s each on one H200.", "ωB97M-V single point in our DFT code, with a search for lower electronic states (156 atoms): 35 s on one H200.", "HSE06-D3(BJ) single point in our DFT code, with a search for lower electronic states (182 atoms): 27 s on one H100.", "ωB97M-V single point in our DFT code, with a search for lower electronic states (182 atoms): 49 s on one H100.", "search for a molecule's low forms with the learned potential OrbMol-v2, 6 runs (2 to 31 atoms): 13 to 932 s each on 8 vCPUs (AMD EPYC).", "r²SCAN+rVV10 relaxation of a molecule in our DFT code, with the learned potential OrbMol-v2 choosing the steps, 6 runs (2 to 31 atoms): 12 to 823 s each on 16 vCPUs (AMD EPYC, Intel Xeon).", "r²SCAN+rVV10 single point of a molecule in our DFT code, with a search for lower electronic states, 4 runs (2 to 16 atoms): 32 to 53 s each on 8 vCPUs (AMD EPYC).", "rev-vdW-DF2 single point of a molecule in our DFT code, with a search for lower electronic states, 4 runs (2 to 16 atoms): 18 to 34 s each on 8 vCPUs (AMD EPYC).", "RPBE single point of a molecule in our DFT code, with a search for lower electronic states, 4 runs (2 to 16 atoms): 9 to 20 s each on 8 vCPUs (AMD EPYC).", "HSE06-D3(BJ) single point of a molecule in our DFT code, with a search for lower electronic states, 4 runs (5 to 29 atoms): 10 to 19 s each on one H200.", "ωB97M-V single point of a molecule in our DFT code, with a search for lower electronic states, 4 runs (5 to 29 atoms): 13 to 29 s each on one H200.", "HSE06-D3(BJ) single point of a molecule in our DFT code, with a search for lower electronic states (2 atoms): 19 s on 8 vCPUs (AMD EPYC).", "ωB97M-V single point of a molecule in our DFT code, with a search for lower electronic states (2 atoms): 66 s on 8 vCPUs (AMD EPYC).", "HSE06-D3(BJ) single point in our DFT code, with a search for lower electronic states, 2 runs (151 atoms): 732 to 964 s each on 16 vCPUs (AMD EPYC, Intel Xeon).", "ωB97M-V single point in our DFT code, with a search for lower electronic states, 2 runs (151 atoms): 1,204 to 1,850 s each on 16 vCPUs (AMD EPYC, Intel Xeon).", "r²SCAN+rVV10 single point of a molecule in our DFT code, with a search for lower electronic states, 2 runs (29 to 31 atoms): 47 to 85 s each on 16 vCPUs (AMD EPYC).", "rev-vdW-DF2 single point of a molecule in our DFT code, with a search for lower electronic states, 2 runs (29 to 31 atoms): 32 to 39 s each on 16 vCPUs (AMD EPYC).", "RPBE single point of a molecule in our DFT code, with a search for lower electronic states, 2 runs (29 to 31 atoms): 17 to 45 s each on 16 vCPUs (AMD EPYC, Intel Xeon).", "HSE06-D3(BJ) single point of a molecule in our DFT code, with a search for lower electronic states (31 atoms): 86 s on 16 vCPUs (AMD EPYC).", "a run of our DFT code that needed more memory (31 atoms): 185 s on 16 vCPUs (AMD EPYC).", "ωB97M-V single point of a molecule in our DFT code, with a search for lower electronic states (31 atoms): 287 s on 32 vCPUs (Intel Xeon)."]}